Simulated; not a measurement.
{"formula": "BiO(NO3)", "space_group": "Aem2", "property": "effective masses", "method": {"name": "r²SCAN+rVV10 without spin–orbit coupling or phonons, as the bare bands' conductivity masses, averaged over each edge's carriers at 300 K", "program": "The DFT code and BoltzTraP2 26.3.1"}, "notes": ["The layers lie in the bc plane.", "A carrier's mass is the harmonic mean over directions.", "The distance to the next band is the least at one k-point, among the states within 0.1 eV of the edge.", "Spin–orbit coupling on its heavy atoms can change the masses markedly.", "Coordinates of k are in the reciprocal axes of the conventional cell.", "The remaining notes are on the crystal's structure and ground state.", "Without spin–orbit coupling, a wide gap in r²SCAN+rVV10 of an oxide of Bi is typically within about 10% of the measured edge of absorption.", "With spin–orbit coupling a gap in r²SCAN+rVV10 is usually too narrow, so it needn't be nearer the real one than the gap without."], "caution": "Some of these results are doubtful; see the notes after them.", "values": {"electron_mass_mₑ": 1.0, "electron_masses_by_direction_mₑ": {"along b": 0.62, "along c": 0.93, "along a": 3.3}, "electron_mass_within_layers_mₑ": 0.75, "electron_density_of_states_mass_mₑ": 1.8, "effective_density_of_conduction_states_at_300_K_per_cm3": 5.9e+19, "conduction_bottom_at": "near k = (0.49, 0.61, 0)", "distance_to_the_next_conduction_band_eV": 0.51, "hole_mass_mₑ": 4.2, "hole_masses_by_direction_mₑ": {"along b": 1.9, "along c": 6.4, "along a": 33}, "hole_mass_within_layers_mₑ": 2.9, "hole_density_of_states_mass_mₑ": 14, "effective_density_of_valence_states_at_300_K_per_cm3": 1.3e+21, "valence_top_at": "near k = (0.11, 0.47, 0.33)", "distance_to_the_next_valence_band_eV": 0.0}, "structure": {"cell": {"a": 9.434, "b": 5.762, "c": 5.763}, "sites": [["Bi", "4c", 0.1285, 0.25, 0], ["N", "4c", 0.3586, 0.25, 0.3599], ["O", "4a", 0, 0, 0.2079], ["O", "4c", 0.4629, 0.25, 0.4771], ["O", "8d", 0.2975, 0.0626, 0.2906]], "relaxed_in": "r²SCAN+rVV10", "starting_structure": "a calculated one, made by putting other elements into a structure from the Materials Project or the Crystallography Open Database and relaxing it with the learned potential PET-OMat"}, "ground_state": {"method": "r²SCAN+rVV10", "program": "dft", "energy_above_hull_meV_per_atom": 43, "magnetic_order": "none"}, "notes_on_the_results": {"notes": ["The remaining notes are on the crystal's structure and ground state.", "The crystal lies 43 meV per atom above another structure of this formula, one built by analogy with a form of YNO₄, in space group Pcca."], "on_the_method": {"known_error": "We have no test on bands as narrow as its holes', whose masses depend strongly on the functional, and whose real carriers often hop as small polarons."}}, "run_times": {"this_property": ["r²SCAN+rVV10 single point with band energies, 2 runs (12 atoms, 64 k-points): 10 s (bands at 2 k-points) and 17 s (bands at 62 k-points) on 4 vCPUs (AMD EPYC).", "r²SCAN+rVV10 single point with band energies, 5 runs (12 atoms, 64 k-points): from 8 s (bands at 86 k-points) to 19 s (bands at 320 k-points) on 16 vCPUs (AMD EPYC), summing to 64 s.", "BoltzTraP2, band interpolation and Boltzmann transport (12 atoms, 5 bands, 655 irreducible k-points): 34 s on 4 vCPUs (AMD EPYC).", "Together these used 21 vCPU-minutes."]}}